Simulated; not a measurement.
{"formula": "Ca3Fe2O7", "space_group": "Cmc2_1", "property": "vacancy", "of": {"defect": "Ca vacancy", "site": ["Ca", "8b", 0.1857, 0.2387, 0.0583], "charge": 0}, "method": {"name": "r²SCAN+U (U = 2.5 eV on Fe) supercell, relaxed in a fixed cell", "program": "dft", "known_error": ""}, "notes": ["It is in a ferromagnetic supercell of 96 atoms that repeats every 10.7 Å.", "No start put an electron or a hole on a chosen atom, so a lower state in which one is trapped may have been missed.", "In the compound the chemical potential of Ca is at most its element's, and wherever it is lower, the vacancy costs less by as much.", "An element's sites are numbered in the order in which the structure lists them.", "The remaining notes are on the crystal's structure and ground state.", "r²SCAN+U can choose the wrong magnetic order, or give one to a crystal that really has none."], "caution": "The crystal's structure or ground state is in some doubt; see the notes after the results.", "values": {"formation_energy_with_its_atom_put_in_its_element_eV": 8.36, "the_same_with_no_atom_moved_eV": 9.48, "element_as": "fcc Ca (space group Fm-3m)", "change_of_net_moment_muB": -2.0}, "structure": {"cell": {"a": 19.235, "b": 5.357, "c": 5.334}, "sites": [["Ca", "4a", 0, 0.2447, 0], ["Ca", "8b", 0.1857, 0.2387, 0.0583], ["Fe", "8b", 0.0989, 0.2514, 0.5325], ["O", "4a", 0, 0.3134, 0.5427], ["O", "8b", 0.0851, 0.03, 0.2516], ["O", "8b", 0.1094, 0.4698, 0.812], ["O", "8b", 0.1973, 0.1988, 0.5222]], "relaxed_in": "r²SCAN+U (U = 2.5 eV on Fe)", "starting_structure": "a calculated one from the Materials Project"}, "ground_state": {"method": "r²SCAN+U", "program": "dft", "energy_above_hull_meV_per_atom": 0, "magnetic_order": "ferromagnetic", "kind_of_order_is_decided_in_this_method": false}, "notes_on_the_results": {"notes": ["Of the sites that DFT relaxed, the cheapest is Ca2.", "Relaxing moves the nearest atoms: 6 O by 0.04 to 0.29 Å outwards.", "The vacancy is set against the supercell relaxed without it, which lies 0.06 eV under the undistorted crystal. A learned potential (PET-OMat) gave DFT its first guesses. It also pushed the atoms around this vacancy to look for other minima, and the lowest that it reached in that way led DFT to a higher form. From the undistorted crystal, DFT reached the same energy. Also relaxed: Ca2 from a pushed guess, 0.64 eV higher (its largest move is O's 1.92 Å and its shortest new contact is O–O at 1.33 Å); Ca1 from its first guess, 0.64 eV higher (its largest move is O's 0.19 Å); Ca1 from a pushed guess, 0.99 eV higher (its largest move is O's 1.08 Å and its shortest new contact is O–O at 1.27 Å). That comparison is only on the relaxation's coarser k-points.", "The remaining notes are on the crystal's structure and ground state.", "The magnetic order is undecided, since the lowest states are too close to rank with confidence.", "The crystal comes out as a metal with its U, which suits insulators: a U favours moments, and an order of charges or orbitals that would open a gap can be missed."]}, "run_times": {"this_property": ["The learned potential PET-OMat, relaxations of a supercell with a vacancy (95 atoms, 2 defect positions): 1.8 min on 16 vCPUs (Intel Xeon).", "r²SCAN+U relaxation in a fixed cell, 6 runs (16 k-points, spin-polarised): from 2.2 min (95 atoms, 4 steps) to 6.6 min (95 atoms, 8 steps) on 16 vCPUs (AMD EPYC), summing to 25 min.", "r²SCAN+U single point, 4 runs (spin-polarised): from 27 s (24 atoms, 64 k-points) to 3.1 min (24 atoms, 540 k-points) on 16 vCPUs, summing to 7.0 min.", "r²SCAN+U single point, 2 runs (135 k-points, spin-polarised): 7.8 min (96 atoms) and 8.1 min (95 atoms) on 32 vCPUs (AMD EPYC).", "Together these used 17 vCPU-hours.", "Its runs, timed or not, include those on the perfect crystal, but not any shared ones behind its element's energy."]}}